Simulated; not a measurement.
{"formula": "CrAu8In2", "space_group": "Immm", "property": "electric field gradients and quadrupole couplings", "method": {"name": "r²SCAN", "program": "dft", "known_error": "These runs use the DFT code's usual PAW data, as the ground state did."}, "notes": ["The gradients are for atoms at rest. Vzz is the tensor's principal value of largest size. A coupling is the size of eQVzz/h, for the isotope's tabulated quadrupole moment Q (Stone, IAEA, INDC(NDS)-0833, 2021). A site's number counts its element's sites in the structure's order.", "Spin–orbit coupling is left out, which can move the gradients at and beside Au and In. In our tests it moved some heavy elements' by next to nothing, and Bi's in Bi₂Se₃ by over half.", "The gradients are those of the magnetic state, whose order, uneven filling of the orbitals or slight distortion can give a site a gradient or an asymmetry that the structure's symmetry forbids. Where it makes a site's atoms differ, the largest is given. An NQR line leaves out the hyperfine field of that order, which would split it.", "The remaining notes are on the crystal's structure and ground state.", "r²SCAN puts the magnetic metals Cr, Fe and Co too low in energy beside many of their compounds, so one that has been made can seem unstable, most of all where that element is among its competing phases.", "r²SCAN can give a metal moments that are too large, or that the real one lacks, and can choose the wrong order."], "caution": "Some of these results are doubtful; see the notes after them.", "values": {"sites": {"Cr": {"Vzz_1e21_V_per_m2": -2.1, "asymmetry": 0.41, "isotope": "53Cr", "quadrupole_coupling_size_MHz": 7.61, "highest_NQR_line_MHz": 3.91}, "Au1": {"Vzz_1e21_V_per_m2": 8.9, "asymmetry": 0.19, "Vzz_axis": "along b (towards a neighbouring Au)", "isotope": "197Au", "quadrupole_coupling_size_MHz": 118, "highest_NQR_line_MHz": 59.2}, "Au2": {"Vzz_1e21_V_per_m2": 4.38, "asymmetry": 0.79, "Vzz_axis": "along a", "isotope": "197Au", "quadrupole_coupling_size_MHz": 57.9, "highest_NQR_line_MHz": 31.8}, "Au3": {"Vzz_1e21_V_per_m2": 10.5, "asymmetry": 0.23, "Vzz_axis": "towards a neighbouring In", "isotope": "197Au", "quadrupole_coupling_size_MHz": 139, "highest_NQR_line_MHz": 70.1}, "In": {"Vzz_1e21_V_per_m2": -9.63, "asymmetry": 0.68, "isotope": "115In", "quadrupole_coupling_size_MHz": 180, "highest_NQR_line_MHz": 28.8}}}, "structure": {"cell": {"a": 4.464, "b": 7.176, "c": 12.756}, "sites": [["Cr", "2a", 0, 0, 0], ["Au", "4h", 0, 0.2177, 0.5], ["Au", "4j", 0.5, 0, 0.1577], ["Au", "8l", 0, 0.2898, 0.1374], ["In", "4i", 0, 0, 0.3009]], "relaxed_in": "r²SCAN", "starting_structure": "a calculated one from the Alexandria database"}, "ground_state": {"method": "r²SCAN", "program": "dft", "energy_above_hull_meV_per_atom": 43, "magnetic_order": "antiferromagnetic", "kind_of_order_is_decided_in_this_method": false}, "notes_on_the_results": {"notes": ["At Au2, a coarser mesh of k-points changes the gradient by 6%.", "By Löwdin's projections in the DFT code, Au1's d orbitals hold 9.73 electrons, and dxy + dx²−y² − (dxz + dyz)/2 − dz² is −0.02, with z along the axis of Vzz; Au2's d orbitals hold 9.73 electrons, and dxy + dx²−y² − (dxz + dyz)/2 − dz² is +0.02, with z along the axis of Vzz; Au3's d orbitals hold 9.71 electrons, and dxy + dx²−y² − (dxz + dyz)/2 − dz² is −0.05, with z along the axis of Vzz. These counts move charge from anions to cations, so they compare only between sites with like neighbours, and to about 0.03 electron. A positive imbalance makes Vzz more positive, but uneven p orbitals, which aren't counted, often outweigh it.", "The gradient at Au1, Au2 and Au3 is less sure than the known error says. Those of linear gold(I) were 11 to 38% too small, and those of square-planar gold(III) up to 1.9 mm/s off, most of all where the measured one is near zero.", "At Cr and In, a coarser mesh of k-points may change the gradient by up to a quarter, or by 0.04 × 10²¹ V/m² where it is small.", "The remaining notes are on the crystal's structure and ground state.", "Started from a learned potential's guess instead, DFT relaxes the crystal into another form, with space group Immm and 19.05 Å³ per atom, which is 6 meV per atom lower, and which the energy above the hull doesn't count.", "In its magnetic order, a distortion shifts atoms by up to 0.01 Å, which is averaged out in the structure that is given."]}, "run_times": {"this_property": ["r²SCAN single point with electric field gradients (22 atoms, 540 k-points, spin-polarised): 3.3 min on 16 vCPUs (Intel Xeon).", "r²SCAN single point with electric field gradients on a coarser k-mesh as a check (22 atoms, 240 k-points, spin-polarised): 3.5 min on 16 vCPUs (Intel Xeon).", "r²SCAN single point (22 atoms, 240 k-points, spin-polarised): 63 s on 16 vCPUs (AMD EPYC).", "Together these used 2.1 vCPU-hours."]}}